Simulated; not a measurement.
{"formula": "SrAg2MnV2O8", "space_group": "C2/c", "property": "a calculation that gave no result", "of": {"calculation": "magnetocrystalline anisotropy", "settings": {"functional": "r2SCAN", "self-consistent": false}}, "method": {"name": "magnetocrystalline anisotropy, for the crystal as relaxed in r²SCAN+U (U = 1.7 eV on Mn and 1 eV on V)", "program": "dft"}, "notes": ["The remaining notes are on the crystal's structure and ground state.", "In our tests on oxides, the gap in r²SCAN with a U missed measured ones by 0.5 eV on average, and was about as often too wide as too narrow.", "r²SCAN+U can choose the wrong magnetic order, or give one to a crystal that really has none."], "caution": "The crystal's structure or ground state is in some doubt; see the notes after the results.", "structure": {"cell": {"a": 9.764, "b": 5.605, "c": 13.789, "beta": 90.55}, "sites": [["Ag", "8f", 0.1623, 0.4484, 0.0959], ["Sr", "4e", 0, 0.9169, 0.25], ["Mn", "4a", 0, 0, 0], ["V", "8f", 0.1735, 0.4607, 0.3696], ["O", "8f", 0.0724, 0.2088, 0.3812], ["O", "8f", 0.112, 0.308, 0.9401], ["O", "8f", 0.1589, 0.097, 0.5977], ["O", "8f", 0.1677, 0.4408, 0.7536]], "relaxed_in": "r²SCAN+U (U = 1.7 eV on Mn and 1 eV on V)", "starting_structure": "a measured one from the Crystallography Open Database"}, "ground_state": {"method": "r²SCAN+U", "program": "dft", "energy_above_hull_meV_per_atom": 23, "magnetic_order": "ferromagnetic", "kind_of_order_is_decided_in_this_method": false}, "notes_on_the_results": {"notes": ["The anisotropy is not settled, since second variation comes out unstable, and self-consistent runs alone aren't made for an order of so low a symmetry. The finest k-mesh has 30 points, with a smearing of 0.05 eV. An unstable response may be the method's fault, or the calculated collinear order may be no minimum.", "The remaining notes are on the crystal's structure and ground state.", "The magnetic order is undecided, since the lowest states are too close to rank with confidence."]}, "run_times": {"this_calculation": ["r²SCAN single point with force-theorem magnetic anisotropy, stopped by an error, 3 runs (28 atoms, 30 k-points, spin-polarised): 59 s to 1.9 min each on 16 vCPUs (AMD EPYC), summing to 4.0 min.", "r²SCAN single point (28 atoms, 30 k-points, spin-polarised): 24 s on 16 vCPUs (AMD EPYC).", "pymatgen, Ewald sums of magnetic dipoles: 1 s on 4 vCPUs (Intel Xeon).", "Together these used 71 vCPU-minutes."]}}